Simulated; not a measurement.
{"material": "amorphous Al₇₆B₂₄ oxide", "family": "silicate glasses and oxynitrides", "design": {"base": "Al", "second": "B", "second_percent": 24, "third": null, "third_percent": 0, "fourth": null, "fourth_percent": 0, "nitrogen": 0}, "nominal_atomic_percent": {"Al": 30.4, "B": 9.6, "O": 60.0}, "method": "One cell of this glass, which learned potentials quenched from the melt and DFT then relaxed. One cell's values scatter about the glass's. Springs kept the hot anions from pairing. So fast a quench leaves more disorder than a real glass has, and the composition may really crystallise or unmix. VASP then calculated the cells in r²SCAN+rVV10 at one k-point, without spin. A cell counts as relaxed if no force is over 0.15 eV/Å. A learned potential proposes how the ions follow a strain or a field, and directions in which it slides are pinned. That can leave one cell's modulus a fifth too high. The moduli are Voigt's averages, an upper bound. Neighbours are counted within 1.32 times the cation's usual distance to its three nearest anions, and their means are over the cations. The mean bond length averages each kind of bond's median. The formation energy is from the elements' crystals and molecules, whose runs had their own cutoff and k-meshes, with no correction. The electrons' responses are plain r²SCAN's. The spectrum is of independent electrons on a finer mesh, with the empty bands raised by HSE06's shift. Tauc's line is fitted where α is 30,000 to 200,000 per cm, and no gap is given where it ends well below the cells' lowest transitions. The index is at 633 nm, from ε∞ in a finite field, with that spectrum's dispersion.", "check_against_measurements": {"summary": "Against measurements on dense films and bulk glasses of oxides and oxynitrides, this method's mean error, and its root-mean-square error in a change, were: density 1% low and 5% (45 cases); Young's modulus 18% low and 21% (29 cases); index 1% high and 3% (34 cases); dielectric constant κ 3% low and 37% (76 cases); Tauc gap 13% low and 23% (31 cases, and 1 with no value). Over amorphous materials of all sorts, they were 1% high and 2% for 50 bond lengths, and 1% high and 13% for 53 coordination numbers. No formation energy or thermal conductivity was compared.", "properties": {"density": {"bar": "met", "least_change_taken_as_resolved": "12%"}, "Young's modulus": {"bar": "missed, with an error in a change of 21% (23% among films), against a bar of 11% and 64% for predicting no change", "least_change_taken_as_resolved": "26%"}, "refractive index": {"bar": "missed, with an error in a change of 4.1% among films, against a bar of 3.5% and 19% for predicting no change", "least_change_taken_as_resolved": "7%"}, "dielectric constant κ": {"bar": "missed, with an error in a change of 37% (45% among films), against a bar of 15% and 90% for predicting no change", "least_change_taken_as_resolved": "57%"}, "Tauc gap": {"bar": "missed, with an error in a change of 23%, against a bar of 9% and 39% for predicting no change", "least_change_taken_as_resolved": "26%"}, "mean bond length": {"bar": "missed, with an error in a change of 2.7% among films, against a bar of 2% and 22% for predicting no change", "least_change_taken_as_resolved": "4%"}, "mean coordination number": {"bar": "missed, with an error in a change of 13% (15% among films), against a bar of 10% and 69% for predicting no change", "least_change_taken_as_resolved": "17%"}}}, "atoms_in_the_cell": {"Al": 30, "B": 10, "O": 60}, "density_g_per_cm3": 2.721, "youngs_modulus_gpa": 109.222, "mean_coordination": 4.075, "mean_bond_length_angstrom": 1.724, "formation_energy_ev_per_atom": -3.011, "static_dielectric_constant": 6.033, "refractive_index": 1.604, "tauc_gap_ev": 5.852, "bulk_modulus_gpa": 74.115, "shear_modulus_gpa": 43.536, "electronic_dielectric_constant": 2.539, "hse06_gap_between_levels_at_gamma_ev": 5.677, "failures": [], "structure_from_the_learned_potential": {"cubic_cell_side_angstrom": 10.465, "positions_angstrom": {"Al": [[9.12, 9.619, 4.585], [6.219, 2.127, 0.25], [3.787, 0.245, 9.884], [4.126, 2.406, 5.644], [9.607, 6.883, 6.002], [8.875, 6.799, 2.823], [5.507, 1.238, 7.637], [3.515, 4.762, 4.02], [10.349, 9.368, 7.668], [4.019, 3.045, 8.877], [6.16, 9.614, 0.809], [3.558, 1.402, 3.192], [1.69, 8.333, 10.367], [10.338, 1.827, 7.235], [1.293, 3.233, 2.336], [1.599, 9.264, 2.953], [3.891, 5.503, 6.674], [1.563, 6.277, 2.156], [1.667, 7.304, 7.303], [5.695, 3.805, 2.842], [1.527, 2.932, 9.796], [7.149, 5.945, 5.334], [6.809, 0.878, 4.469], [9.551, 2.384, 4.334], [9.468, 9.144, 1.438], [9.722, 4.398, 1.416], [5.959, 8.597, 5.525], [1.402, 0.645, 5.402], [3.235, 5.841, 9.664], [5.917, 6.714, 2.775]], "B": [[8.217, 0.239, 8.07], [8.832, 6.518, 10.369], [7.935, 6.182, 8.186], [5.327, 7.633, 0.063], [5.871, 5.201, 7.83], [4.359, 9.826, 3.706], [7.349, 3.448, 4.518], [5.756, 9.325, 8.291], [8.538, 0.725, 0.888], [2.523, 7.424, 4.829]], "O": [[0.508, 6.209, 6.715], [2.178, 1.821, 2.3], [2.807, 4.17, 9.615], [3.925, 2.144, 7.361], [6.503, 4.508, 4.507], [3.002, 1.193, 4.939], [0.644, 10.079, 4.176], [7.762, 10.007, 1.235], [10.029, 3.26, 2.869], [9.828, 0.405, 1.06], [6.835, 0.034, 8.164], [2.022, 7.543, 3.474], [2.931, 1.765, 9.784], [9.657, 8.68, 6.118], [8.117, 6.357, 6.843], [5.577, 8.016, 1.453], [5.679, 2.341, 9.068], [9.051, 9.838, 8.7], [5.244, 0.415, 3.428], [6.961, 5.31, 8.6], [8.875, 5.199, 0.165], [5.23, 0.573, 0.529], [0.467, 2.747, 8.5], [3.02, 6.442, 7.963], [5.925, 8.653, 9.736], [10.33, 5.886, 2.285], [3.308, 6.331, 5.074], [8.98, 7.537, 0.812], [3.527, 4.087, 5.699], [0.83, 0.249, 7.048], [3.107, 9.245, 10.408], [5.709, 5.766, 6.578], [8.662, 1.277, 7.323], [4.614, 10.23, 8.346], [8.674, 6.902, 9.041], [7.241, 9.671, 5.024], [2.103, 8.215, 5.833], [2.081, 6.623, 0.418], [0.83, 8.753, 1.424], [5.836, 8.445, 7.249], [7.932, 1.834, 0.473], [4.466, 8.951, 4.674], [0.71, 3.645, 0.722], [5.799, 1.556, 5.854], [5.613, 3.373, 1.208], [4.702, 4.613, 8.186], [0.377, 2.132, 5.496], [4.293, 2.992, 3.699], [4.741, 5.419, 2.89], [9.173, 8.563, 3.13], [7.403, 5.992, 2.341], [6.26, 7.208, 4.471], [6.934, 2.523, 3.562], [8.802, 6.329, 4.561], [3.232, 9.974, 2.905], [8.452, 3.404, 5.246], [2.128, 4.731, 2.905], [8.698, 0.854, 4.182], [1.011, 8.332, 8.641], [4.744, 6.527, 10.19]]}}, "structure_relaxed_by_dft": {"cubic_cell_side_angstrom": 10.463, "positions_angstrom": {"Al": [[9.115, 9.618, 4.588], [6.207, 2.134, 0.249], [3.78, 0.247, 9.886], [4.121, 2.402, 5.639], [9.61, 6.879, 5.994], [8.873, 6.805, 2.81], [5.502, 1.238, 7.63], [3.51, 4.76, 4.022], [10.344, 9.365, 7.672], [4.017, 3.044, 8.872], [6.147, 9.617, 0.84], [3.564, 1.393, 3.184], [1.68, 8.336, 10.362], [10.341, 1.838, 7.235], [1.296, 3.228, 2.341], [1.594, 9.27, 2.944], [3.893, 5.5, 6.669], [1.564, 6.276, 2.161], [1.677, 7.303, 7.3], [5.686, 3.804, 2.838], [1.532, 2.941, 9.797], [7.154, 5.944, 5.325], [6.812, 0.873, 4.463], [9.559, 2.387, 4.336], [9.457, 9.153, 1.437], [9.723, 4.398, 1.418], [5.959, 8.587, 5.532], [1.407, 0.635, 5.406], [3.229, 5.85, 9.668], [5.917, 6.708, 2.773]], "B": [[8.217, 0.241, 8.078], [8.831, 6.522, 10.369], [7.945, 6.167, 8.181], [5.329, 7.629, 0.065], [5.877, 5.185, 7.821], [4.363, 9.812, 3.709], [7.347, 3.441, 4.513], [5.766, 9.329, 8.298], [8.534, 0.744, 0.898], [2.523, 7.429, 4.827]], "O": [[0.517, 6.211, 6.705], [2.181, 1.814, 2.297], [2.81, 4.176, 9.613], [3.919, 2.138, 7.356], [6.506, 4.509, 4.492], [3.004, 1.183, 4.934], [0.642, 10.075, 4.179], [7.754, 10.016, 1.259], [10.025, 3.258, 2.869], [9.827, 0.417, 1.056], [6.833, 0.035, 8.161], [2.021, 7.548, 3.467], [2.928, 1.767, 9.78], [9.647, 8.679, 6.121], [8.13, 6.332, 6.834], [5.573, 8.008, 1.467], [5.677, 2.336, 9.063], [9.051, 9.835, 8.712], [5.253, 0.404, 3.422], [6.967, 5.297, 8.598], [8.879, 5.2, 0.165], [5.222, 0.579, 0.53], [0.482, 2.762, 8.493], [3.025, 6.435, 7.96], [5.929, 8.663, 9.752], [10.329, 5.888, 2.281], [3.305, 6.329, 5.073], [8.966, 7.545, 0.815], [3.528, 4.084, 5.694], [0.822, 0.253, 7.05], [3.1, 9.246, 10.409], [5.714, 5.765, 6.568], [8.668, 1.282, 7.332], [4.613, 10.234, 8.351], [8.679, 6.9, 9.033], [7.237, 9.663, 5.019], [2.108, 8.223, 5.834], [2.077, 6.627, 0.426], [0.82, 8.763, 1.418], [5.84, 8.438, 7.257], [7.916, 1.848, 0.478], [4.461, 8.951, 4.693], [0.717, 3.648, 0.728], [5.801, 1.559, 5.849], [5.593, 3.38, 1.201], [4.705, 4.596, 8.169], [0.388, 2.132, 5.496], [4.291, 2.985, 3.699], [4.738, 5.418, 2.895], [9.169, 8.569, 3.13], [7.404, 5.988, 2.334], [6.265, 7.21, 4.462], [6.928, 2.515, 3.552], [8.803, 6.339, 4.55], [3.233, 9.965, 2.902], [8.452, 3.401, 5.245], [2.124, 4.728, 2.91], [8.699, 0.86, 4.201], [1.01, 8.326, 8.638], [4.742, 6.527, 10.178]]}}, "run_times": ["melt and quench on the learned potential PET-MAD-S 1.6 (with VASP's single points, to correct its pressure), 4 runs (100 atoms): 2,738 to 7,703 s each on 4 vCPUs (AMD EPYC, Intel Xeon).", "r²SCAN+rVV10 relaxation in VASP, 6 runs (100 atoms): 159 to 470 s each on 16 vCPUs (AMD EPYC, Intel Xeon).", "r²SCAN response to a field in VASP, 4 runs (100 atoms): 382 to 1,039 s each on 16 vCPUs (AMD EPYC, Intel Xeon).", "r²SCAN+rVV10 force constants in VASP, 4 runs (100 atoms): 340 to 530 s each on 16 vCPUs (AMD EPYC, Intel Xeon).", "r²SCAN+rVV10 elastic constants in VASP, 6 runs (100 atoms): 475 to 776 s each on 16 vCPUs (AMD EPYC, Intel Xeon).", "HSE06 levels in VASP, 4 runs (100 atoms): 84 to 142 s each on 16 vCPUs (AMD EPYC, Intel Xeon).", "r²SCAN optical spectrum in VASP, 4 runs (100 atoms): 263 to 545 s each on 16 vCPUs (AMD EPYC, Intel Xeon).", "melt and quench on the learned potential PET-MAD-S 1.6, 2 runs (100 atoms): 7,565 to 7,659 s each on 4 vCPUs (AMD EPYC)."]}